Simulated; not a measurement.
{"formula": "YNi6Si6", "space_group": "P-4b2", "property": "electric field gradients and quadrupole couplings", "method": {"name": "r²SCAN", "program": "our DFT code", "known_error": "In our tests on 74 crystals, 83 quadrupole couplings of various elements lay typically 10% from the measured ones, and within 25% four times in five, though small ones can be far off."}, "notes": ["The gradients are for atoms at rest. Vzz is the tensor's principal value of largest size. A coupling is the size of eQVzz/h, for the isotope's tabulated quadrupole moment Q (Stone, IAEA, INDC(NDS)-0833, 2021). A site's number counts its element's sites in the structure's order."], "caution": "Some of these results are doubtful; see the notes after them.", "values": {"sites": {"Y1": {"Vzz_1e21_V_per_m2": 3.13, "asymmetry": 0.82}, "Y2": {"Vzz_1e21_V_per_m2": 4.62, "asymmetry": 0.61}, "Ni1": {"Vzz_1e21_V_per_m2": -3.44, "asymmetry": 0.51, "Vzz_axis": "at 85° to its shortest bond (to Si)", "isotope": "61Ni", "quadrupole_coupling_size_MHz": 13.5, "highest_NQR_line_MHz": 7.03}, "Ni2": {"Vzz_1e21_V_per_m2": -2.72, "asymmetry": 0.24, "Vzz_axis": "at 61° to its shortest bond (to Si)", "isotope": "61Ni", "quadrupole_coupling_size_MHz": 10.7, "highest_NQR_line_MHz": 5.38}, "Ni3": {"Vzz_1e21_V_per_m2": -3.92, "asymmetry": 0.62, "Vzz_axis": "at 29° to its shortest bond (to Si)", "isotope": "61Ni", "quadrupole_coupling_size_MHz": 15.4, "highest_NQR_line_MHz": 8.17}, "Si1": {"Vzz_1e21_V_per_m2": 2.07, "asymmetry": 0.58}, "Si2": {"Vzz_1e21_V_per_m2": -1.14, "asymmetry": 0.45}, "Si3": {"Vzz_1e21_V_per_m2": 1.94, "asymmetry": 0.5}}}, "structure": {"cell": {"a": 7.674, "c": 11.092}, "sites": [["Y", "2c", 0, 0.5, 0], ["Y", "2d", 0, 0.5, 0.5], ["Ni", "8i", 0.0571, 0.3107, 0.249], ["Ni", "8i", 0.1246, 0.8647, 0.9266], ["Ni", "8i", 0.158, 0.1773, 0.6237], ["Si", "8i", 0.0694, 0.7119, 0.7491], ["Si", "8i", 0.1093, 0.1372, 0.4209], ["Si", "8i", 0.1573, 0.8313, 0.1311]], "relaxed_in": "r²SCAN", "starting_structure": "a calculated one from the Materials Cloud three-dimensional crystals database, as copied in the data set Massive Atomic Diversity"}, "ground_state": {"method": "r²SCAN", "program": "our DFT code", "energy_above_hull_meV_per_atom": 0, "magnetic_order": "none"}, "notes_on_the_results": {"notes": ["By Löwdin's projections, Ni1's d orbitals hold 8.92 electrons, and dxy + dx²−y² − (dxz + dyz)/2 − dz² is −0.07, with z along the axis of Vzz; Ni2's d orbitals hold 8.92 electrons, and dxy + dx²−y² − (dxz + dyz)/2 − dz² is −0.06, with z along the axis of Vzz; Ni3's d orbitals hold 8.91 electrons, and dxy + dx²−y² − (dxz + dyz)/2 − dz² is −0.07, with z along the axis of Vzz. These counts move charge from anions to cations, so they compare only between sites with like neighbours, and to about 0.03 electron. A positive imbalance makes Vzz more positive, but uneven p orbitals, which aren't counted, often outweigh it.", "The gradient at Ni1, Ni2 and Ni3 is less sure than the known error says. In our repeats of gradients over 0.3 × 10²¹ V/m² that passed our other checks, our DFT code's and VASP's sizes differed by over a quarter at 17 of 48 sites of Ni and 12 of 44 of Ir, against 4% of all others.", "At Y1, Y2, Si1, Si2 and Si3, a coarser mesh of k-points may change the gradient by up to a quarter, or by 0.04 × 10²¹ V/m² where it is small.", "Where the asymmetry is near 1, Vzz's sign and axis say little.", "The remaining notes are on the crystal's structure and ground state.", "Learned potentials relaxed some other structures of this formula and put them higher, and DFT didn't calculate them, so one may still be lower."]}, "run_times": {"this_property": ["Our DFT code, r²SCAN single point with electric field gradients, 2 runs (52 atoms): 59 s (96 k-points) and 86 s (150 k-points) on 16 vCPUs (AMD EPYC).", "Our DFT code, r²SCAN single point (52 atoms, 150 k-points): 2.3 min on 16 vCPUs (AMD EPYC).", "Together these used 75 vCPU-minutes."]}}